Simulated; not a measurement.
{"formula": "MgMn5O8", "space_group": "I-4m2", "property": "magnetic ordering temperature, exchange couplings and magnons", "method": {"name": "r²SCAN linear response, with a classical Monte Carlo", "program": "The DFT code and UppASD 6.0.2"}, "notes": ["These values belong to the calculated collinear order, which may well not be the real one, and another order would have others.", "The spins are turned slightly, with all the electrons free to relax, and the energy is mapped on E = −Σ J e·e over pairs of unit vectors, so a positive J favours parallel spins.", "The response leaves out the U with which the crystal was relaxed.", "The model leaves out anisotropy, which can hold a collinear order against a small gain.", "The Curie–Weiss temperature is much rougher than an ordering temperature, and can have the wrong sign where couplings compete.", "A coupling's neighbours are the number of such pairs that an atom of its first site has, on average.", "An element's sites are numbered as they come in the structure.", "The remaining notes are on the crystal's structure and ground state.", "In our tests on oxides, the gap in r²SCAN with a U missed measured ones by 0.5 eV on average, and was about as often too wide as too narrow.", "r²SCAN+U can choose the wrong magnetic order, or give one to a crystal that really has none."], "caution": "Some of these results are doubtful; see the notes after them.", "values": {"curie_temperature_K": null, "mean_field_temperature_K": null, "curie_weiss_temperature_K": -346, "model_keeps_the_order": false, "magnon_bandwidth_meV": null, "mean_spins_with_what_they_induce_μB": {"Mn1": 4.8, "Mn2": 3.95}, "chief_couplings": [{"pair": "Mn2–Mn2", "distance_Å": 2.86, "neighbours": 1, "spins": "opposed", "J_meV": -26.7}, {"pair": "Mn2–Mn2", "distance_Å": 2.89, "neighbours": 1, "spins": "opposed", "J_meV": -23.7}, {"pair": "Mn2–Mn2", "distance_Å": 3.11, "neighbours": 4, "spins": "half opposed", "J_meV": {"from": -4.9, "to": -3.2}}, {"pair": "Mn1–Mn2", "distance_Å": 3.43, "neighbours": 8, "spins": "half opposed", "J_meV": {"from": -8.7, "to": -6.5}}, {"pair": "Mn1–Mn2", "distance_Å": 3.8, "neighbours": 4, "spins": "half opposed", "J_meV": -9.8}, {"pair": "Mn1–Mn2", "distance_Å": 5.31, "neighbours": 8, "spins": "half opposed", "J_meV": 0.6}]}, "structure": {"cell": {"a": 5.754, "c": 9.415}, "sites": [["Mg", "2a", 0, 0, 0], ["Mn", "2c", 0, 0.5, 0.25], ["Mn", "8i", 0.2512, 0, 0.3757], ["O", "8i", 0.2221, 0, 0.6172], ["O", "8i", 0.2741, 0, 0.129]], "relaxed_in": "r²SCAN+U (U = 1.7 eV on Mn)", "starting_structure": "a calculated one from the Materials Project"}, "ground_state": {"method": "r²SCAN+U", "program": "dft", "energy_above_hull_meV_per_atom": 2, "magnetic_order": "ferrimagnetic", "kind_of_order_is_decided_in_this_method": false}, "notes_on_the_results": {"notes": ["In this calculation it is an insulator. The moment on O1 (0.12 μB) counts as induced, and not as a spin. Induced moments are by Hirshfeld's partitioning.", "All of one atom's couplings add up to: Mn1 +3.33, Mn2 +52.3 meV. In such a sum each counts as positive where it favours this order. The model fades them out between 7 and 14 Å, and each sum is of the faded ones, though the chief couplings are given whole. Pairs that the crystal's symmetry relates have different couplings in this order, which no Heisenberg model on a rigid lattice would give. One cause may be that the order strains the cell, so that the pairs' lengths differ from those listed by up to 0.03 Å. The couplings are therefore averaged, and then add up to: Mn1 −1.70, Mn2 +50.7 meV. In the model, parallel spins lie 65 meV per spin above this order, with the structure held.", "Cooled in UppASD, the model ends in a spiral or canted state, 2.6 meV per spin below this order. That gain is 11.3% of the cooled state's energy. In that state the Mn1–Mn2 pairs at 3.43 Å that are parallel in this order have a mean cosine of −0.22, and the Mn1–Mn2 pairs at 3.43 Å that are opposed in this order have a mean cosine of −0.22. That is for the averaged couplings. With those that were calculated, a small turn lowers this order's energy markedly, so a canted state or another order may lie lower.", "In a classical Monte Carlo (UppASD) the cooled state orders at 23 K, against 200 K in mean field. Since that state isn't the collinear order that was calculated, neither of its temperatures is given as a value. Couplings from small turns may not hold so far from the calculated order, so they suggest only that turning some spins would lower it. In a ferrimagnet the Curie–Weiss temperature describes only the susceptibility far above the transition, and says little about the transition itself.", "The response is on a k-mesh of 125 points, with a smearing of 0.05 eV.", "With the same couplings, quantum spins that all had one S would have mean-field and Curie–Weiss temperatures (S + 1)/S times as large as these classical ones. But the model's moments differ in size, and if the real spins do too, no such factor holds.", "For Cr, Mn, Fe and Ni, r²SCAN's couplings are usually too strong (judging by Alaei et al., arXiv:2504.15764). Classical spins order too low, which partly hides that in the temperature.", "The remaining notes are on the crystal's structure and ground state.", "The magnetic order is undecided, since most of the net moment is that of Mn spins, alone or in chains or layers, on which the other spins' couplings largely cancel, and no order was obtained that differs only in that these alternate.", "In its magnetic order, a distortion strains the crystal by up to 0.4% and shifts atoms by up to 0.01 Å, which is averaged out in the structure that is given."]}, "run_times": {"this_property": ["r²SCAN single point (14 atoms, 5×5×5 k-mesh, spin-polarised, light settings): 54 s on 4 vCPUs (AMD EPYC).", "r²SCAN single point with exchange couplings (14 atoms, 5×5×5 k-mesh, spin-polarised): 6.2 min on 16 vCPUs (Intel Xeon).", "UppASD, classical Heisenberg Monte Carlo temperature scan with the model's ground state (5 spins and 919 couplings per cell, supercells of some thousands of spins): 6.2 min on 2 vCPUs (AMD EPYC).", "Together these used 1.9 vCPU-hours."]}}